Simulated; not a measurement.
{"material": "Bi(0001) on TiO₂-ended SrTiO₃(001) (cubic perovskite structure)", "family": "metal films on oxides and halides", "design": {"metal": "Bi(0001)", "substrate": "SrTiO3(001):TiO2"}, "interface": "Bi(0001) on TiO₂-ended SrTiO₃(001) (cubic perovskite structure)", "metal_structure": "α-arsenic", "model": "A clean film on a clean face, at 0 K. It is strained to a common cell with at least six of its atoms to a layer, and never to a smaller one or a multiple of that, even where the two lattices match, so it usually meets the face at many different sites. The work of adhesion is the work to part them, or twice the metal's surface energy if that is less. The contact angle follows from it by the Young–Dupré equation.", "method": "r²SCAN+rVV10 with PAW, in the DFT code. The learned potential PET-MAD searched for the face's reconstruction and the film's placing, and DFT relaxed the lowest that it found, with the ceramic's lower half held and the film's outer layers rigid. There is no dipole correction. Each material's crystal, the ceramic's surface energy and the metal's were calculated once beforehand, and aren't among this design's timed runs. The crystals are from the DFT code, and a surface energy whose method isn't given above is from the DFT code.", "check_against_measurements": {"summary": "The work of adhesion was compared with published wetting, mostly read at second hand (Harding 1970, Ogino 1973, Li 1992, Gladkikh 2015, and others). Nearly all is of liquid drops, whose works were divided by 0.78, the median ratio of the liquids' measured tensions to the calculated surface energies. On 46 pairs, changes were 0.73 J/m² off, against 0.84 for predicting none, but changes of substrate alone were no better than predicting none, and Fe, Co and Ni on silica came out about 1 J/m² too low. So the least change is supported only for a change of metal. A single contact angle, fitted to all pairs, does better, at 0.60. Pairs that reacted in the laboratory were left out, though some are allowed here, such as Ti on MgO. The angle was not scored, and the height and the barrier are unchecked. Three pairs that were found later, on Y₂O₃ and BaTiO₃, were missed by 0.4 to 0.6 J/m², and leave those figures nearly as they are. Only 16 of the listed crystals were compared, so the rest are unchecked, as are films of Sb, Bi and compounds.", "properties": {"work of adhesion": {"bar": "missed, with an error in a change of 0.73 J/m² where at most 0.45 was allowed, and 73% of signs right where 80% were needed", "least_change_taken_as_resolved": "0.8 J/m²"}}, "failed": {"a work of adhesion's change between two substrates": "an error in a change of 0.68 J/m², against a bar of 0.45 and 0.60 for predicting no change"}}, "warnings": ["A barrier below about 1 eV may be no barrier at all, since r²SCAN's Fermi level stops near its own conduction edge, which lies up to 0.8 eV below HSE06's.", "There is no Hubbard U, and no spin unless the metal is a magnet, so electrons that pass to the oxide's cations are poorly described.", "There is no spin–orbit coupling, which weakens the bonds of metallic bismuth, and lowers the conduction edge of a compound of lead or bismuth."], "work_of_adhesion_J_per_m2": 0.42, "work_to_part_J_per_m2": 0.42, "work_to_part_before_sides_relax_J_per_m2": 0.43, "work_to_part_by_PET_MAD_J_per_m2": 0.17, "given_back_as_sides_relax_J_per_m2": {"film": 0.0, "ceramic": 0.01}, "contact_angle_degrees": 70, "metal_surface_energy_J_per_m2": 0.31, "ceramic_surface_energy_mean_of_both_faces_J_per_m2": 1.43, "first_layer_above_highest_ceramic_atom_angstrom": 2.99, "first_layer_to_nearest_ceramic_atom": {"Bi–Sr": {"least_angstrom": 5.16, "mean_angstrom": 5.32, "film_atoms": 6, "film_atoms_near_the_least": 5, "near_means_within_angstrom": 0.35}, "Bi–O": {"least_angstrom": 3.01, "mean_angstrom": 3.25, "film_atoms": 6, "film_atoms_near_the_least": 4, "near_means_within_angstrom": 0.35}, "Bi–Ti": {"least_angstrom": 3.16, "mean_angstrom": 3.3, "film_atoms": 6, "film_atoms_near_the_least": 5, "near_means_within_angstrom": 0.35}}, "in_the_top_angstrom_of_a_cell_of_the_bare_face": "2 O and 1 Ti", "area_angstrom2": 106.3, "film_principal_strains": [0.0432, -0.0403], "angle_as_laid_between_film_shortest_in_plane_bond_and_face_shortest_repeat_degrees": 0.0, "k_mesh": [3, 2, 1], "electron_barrier_with_HSE06_edges_eV": 0.78, "ceramic_HSE06_gap_on_its_mesh_eV": 3.35, "barrier_range_over_the_middle_atoms_eV": 0.28, "barrier_definition": "The bulk's HSE06 conduction edge, lined up on the electrostatic potential at the slab's middle atoms, less the slab's r²SCAN+rVV10 Fermi level. The range is the span of those atoms' line-ups. That span is between single sites of a thin, relaxed slab, and isn't the mean's error. In 173 test designs the innermost atoms alone moved the mean by at most about 0.25 eV.", "crystals": ["Bi is indexed in R-3m, with a = 4.521 Å, c = 12.034 Å, as DFT relaxed it. It started from the Crystallography Open Database's entry 9009658, which PET-MAD relaxed first."], "structure_relaxed_by_PET_MAD": {"cell_angstrom": [[3.897, 7.794, 0.0], [-11.691, 3.897, 0.0], [0.0, 0.0, 33.881]], "elements": ["Sr", "Sr", "Sr", "Sr", "Sr", "Sr", "Sr", "O", "O", "O", "O", "O", "O", "O", "Ti", "Ti", "Ti", "Ti", "Ti", "Ti", "Ti", "O", "O", "O", "O", "O", "O", "O", "O", "O", "O", "O", "O", "O", "O", "Sr", "Sr", "Sr", "Sr", "Sr", "Sr", "Sr", "O", "O", "O", "O", "O", "O", "O", "Ti", "Ti", "Ti", "Ti", "Ti", "Ti", "Ti", "O", "O", "O", "O", "O", "O", "O", "O", "O", "O", "O", "O", "O", "O", "Sr", "Sr", "Sr", "Sr", "Sr", "Sr", "Sr", "O", "O", "O", "O", "O", "O", "O", "Ti", "Ti", "Ti", "Ti", "Ti", "Ti", "Ti", "O", "O", "O", "O", "O", "O", "O", "O", "O", "O", "O", "O", "O", "O", "Bi", "Bi", "Bi", "Bi", "Bi", "Bi", "Bi", "Bi", "Bi", "Bi", "Bi", "Bi", "Bi", "Bi", "Bi", "Bi", "Bi", "Bi", "Bi", "Bi", "Bi", "Bi", "Bi", "Bi", "Bi", "Bi", "Bi", "Bi", "Bi", "Bi", "Bi", "Bi", "Bi", "Bi", "Bi", "Bi"], "positions_angstrom": [[-7.793, 3.898, 5.688], [-7.793, 7.795, 5.688], [-3.896, 3.898, 5.688], [-3.896, 7.795, 5.688], [-11.69, 3.898, 5.688], [0.001, 3.898, 5.688], [0.001, 7.795, 5.688], [-5.846, 5.846, 5.5], [-5.846, 9.743, 5.5], [-1.949, 5.846, 5.5], [-1.949, 9.743, 5.5], [-9.743, 5.846, 5.5], [1.948, 5.846, 5.5], [-1.949, 1.948, 5.5], [-5.844, 5.846, 7.4], [-5.844, 9.743, 7.4], [-1.947, 5.846, 7.4], [-5.844, 1.949, 7.4], [-9.741, 5.846, 7.4], [1.95, 5.846, 7.4], [-1.947, 1.949, 7.4], [-7.794, 5.846, 7.446], [-7.794, 9.743, 7.446], [-3.897, 5.846, 7.446], [-3.897, 9.743, 7.446], [0.0, 1.949, 7.446], [0.0, 5.846, 7.446], [-3.897, 1.949, 7.446], [-5.844, 3.897, 7.447], [-5.844, 7.794, 7.447], [-1.947, 3.897, 7.447], [-1.947, 7.794, 7.447], [-9.741, 3.897, 7.447], [-9.741, 7.794, 7.447], [1.95, 7.794, 7.447], [-7.794, 3.897, 9.417], [-7.794, 7.794, 9.417], [-3.897, 3.897, 9.417], [-3.897, 7.794, 9.417], [0.0, 0.0, 9.417], [-0.0, 3.897, 9.417], [-0.0, 7.794, 9.417], [-5.846, 5.846, 9.417], [-5.846, 9.743, 9.417], [-1.949, 5.846, 9.417], [-5.846, 1.948, 9.417], [-9.743, 5.846, 9.417], [1.948, 5.846, 9.417], [-1.949, 1.948, 9.417], [-5.848, 5.82, 11.338], [-5.844, 9.717, 11.33], [-1.947, 5.82, 11.339], [-5.846, 1.922, 11.326], [-9.748, 5.82, 11.334], [1.952, 5.82, 11.335], [-1.953, 1.922, 11.328], [-7.794, 5.865, 11.365], [-7.795, 9.761, 11.358], [-3.897, 5.863, 11.372], [-3.899, 9.763, 11.359], [0.002, 1.968, 11.362], [0.001, 5.866, 11.37], [-3.896, 1.969, 11.356], [-5.846, 3.913, 11.362], [-5.844, 7.81, 11.371], [-1.946, 3.914, 11.366], [-1.949, 7.811, 11.363], [-9.742, 3.913, 11.364], [1.948, 3.914, 11.372], [1.95, 7.811, 11.362], [-7.777, 3.881, 13.407], [-7.777, 7.762, 13.42], [-3.877, 3.882, 13.41], [-3.883, 7.759, 13.42], [-7.777, 11.669, 13.414], [0.022, 3.875, 13.415], [0.016, 7.764, 13.419], [-5.861, 5.857, 13.336], [-5.862, 9.77, 13.321], [-1.956, 5.868, 13.337], [-5.853, 1.972, 13.311], [-9.749, 5.859, 13.327], [1.948, 5.874, 13.332], [-1.957, 1.967, 13.314], [-5.791, 5.781, 15.192], [-5.807, 9.686, 15.159], [-1.892, 5.785, 15.192], [-1.912, 9.689, 15.145], [-9.692, 5.784, 15.176], [2.0, 5.788, 15.181], [-1.906, 1.893, 15.152], [-7.836, 5.895, 15.276], [-7.818, 9.79, 15.266], [-3.934, 5.894, 15.274], [-3.923, 9.79, 15.228], [-0.039, 1.998, 15.248], [-0.027, 5.893, 15.27], [-3.93, 1.999, 15.232], [-5.876, 3.942, 15.299], [-5.873, 7.852, 15.278], [-1.978, 3.947, 15.29], [-1.974, 7.855, 15.286], [-9.771, 3.947, 15.296], [1.919, 3.953, 15.28], [1.92, 7.852, 15.29], [-3.807, 2.035, 18.491], [-1.874, 5.975, 18.522], [-6.383, 5.967, 18.502], [-10.904, 5.952, 18.469], [-4.507, 9.835, 18.51], [-9.051, 9.86, 18.523], [-1.573, 3.356, 20.046], [0.341, 7.268, 20.114], [-4.192, 7.26, 20.111], [-8.722, 7.266, 20.083], [-6.151, 3.359, 20.055], [-6.812, 11.171, 20.078], [-1.064, 0.701, 22.757], [0.884, 4.598, 22.757], [-3.662, 4.598, 22.757], [-8.209, 4.598, 22.757], [-1.714, 8.495, 22.757], [-6.261, 8.495, 22.757], [-3.446, 2.0, 24.369], [-1.498, 5.897, 24.369], [-6.044, 5.897, 24.369], [-10.591, 5.897, 24.369], [-4.096, 9.794, 24.369], [-8.642, 9.794, 24.369], [-1.281, 3.299, 26.768], [0.668, 7.196, 26.768], [-3.879, 7.196, 26.768], [-8.426, 7.196, 26.768], [-5.828, 3.299, 26.768], [-6.477, 11.093, 26.768], [-1.064, 0.701, 28.381], [0.884, 4.598, 28.381], [-3.662, 4.598, 28.381], [-8.209, 4.598, 28.381], [-1.714, 8.495, 28.381], [-6.261, 8.495, 28.381]]}, "structure_relaxed_by_DFT": {"cell_angstrom": [[3.897, 7.794, 0.0], [-11.691, 3.897, 0.0], [0.0, 0.0, 33.881]], "elements": ["Sr", "Sr", "Sr", "Sr", "Sr", "Sr", "Sr", "O", "O", "O", "O", "O", "O", "O", "Ti", "Ti", "Ti", "Ti", "Ti", "Ti", "Ti", "O", "O", "O", "O", "O", "O", "O", "O", "O", "O", "O", "O", "O", "O", "Sr", "Sr", "Sr", "Sr", "Sr", "Sr", "Sr", "O", "O", "O", "O", "O", "O", "O", "Ti", "Ti", "Ti", "Ti", "Ti", "Ti", "Ti", "O", "O", "O", "O", "O", "O", "O", "O", "O", "O", "O", "O", "O", "O", "Sr", "Sr", "Sr", "Sr", "Sr", "Sr", "Sr", "O", "O", "O", "O", "O", "O", "O", "Ti", "Ti", "Ti", "Ti", "Ti", "Ti", "Ti", "O", "O", "O", "O", "O", "O", "O", "O", "O", "O", "O", "O", "O", "O", "Bi", "Bi", "Bi", "Bi", "Bi", "Bi", "Bi", "Bi", "Bi", "Bi", "Bi", "Bi", "Bi", "Bi", "Bi", "Bi", "Bi", "Bi", "Bi", "Bi", "Bi", "Bi", "Bi", "Bi", "Bi", "Bi", "Bi", "Bi", "Bi", "Bi", "Bi", "Bi", "Bi", "Bi", "Bi", "Bi"], "positions_angstrom": [[-7.793, 3.898, 5.688], [-7.793, 7.795, 5.688], [-3.896, 3.898, 5.688], [-3.896, 7.795, 5.688], [-11.69, 3.898, 5.688], [0.001, 3.898, 5.688], [0.001, 7.795, 5.688], [-5.846, 5.846, 5.5], [-5.846, 9.743, 5.5], [-1.949, 5.846, 5.5], [-1.949, 9.743, 5.5], [-9.743, 5.846, 5.5], [1.948, 5.846, 5.5], [-1.949, 1.948, 5.5], [-5.844, 5.846, 7.4], [-5.844, 9.743, 7.4], [-1.947, 5.846, 7.4], [-5.844, 1.949, 7.4], [-9.741, 5.846, 7.4], [1.95, 5.846, 7.4], [-1.947, 1.949, 7.4], [-7.794, 5.846, 7.446], [-7.794, 9.743, 7.446], [-3.897, 5.846, 7.446], [-3.897, 9.743, 7.446], [0.0, 1.949, 7.446], [0.0, 5.846, 7.446], [-3.897, 1.949, 7.446], [-5.844, 3.897, 7.447], [-5.844, 7.794, 7.447], [-1.947, 3.897, 7.447], [-1.947, 7.794, 7.447], [-9.741, 3.897, 7.447], [-9.741, 7.794, 7.447], [1.95, 7.794, 7.447], [-7.794, 3.897, 9.417], [-7.794, 7.794, 9.417], [-3.897, 3.897, 9.417], [-3.897, 7.794, 9.417], [0.0, 0.0, 9.417], [0.0, 3.897, 9.417], [0.0, 7.794, 9.417], [-5.846, 5.846, 9.417], [-5.846, 9.743, 9.417], [-1.949, 5.846, 9.417], [-5.846, 1.948, 9.417], [-9.743, 5.846, 9.417], [1.948, 5.846, 9.417], [-1.949, 1.948, 9.417], [-5.83, 5.814, 11.334], [-5.83, 9.711, 11.323], [-1.932, 5.814, 11.333], [-5.831, 1.916, 11.32], [-9.728, 5.813, 11.33], [1.965, 5.815, 11.329], [-1.935, 1.916, 11.323], [-7.801, 5.864, 11.357], [-7.801, 9.76, 11.356], [-3.904, 5.864, 11.358], [-3.904, 9.761, 11.35], [-0.007, 1.968, 11.356], [-0.006, 5.863, 11.358], [-3.904, 1.967, 11.35], [-5.854, 3.912, 11.357], [-5.854, 7.81, 11.36], [-1.957, 3.912, 11.36], [-1.957, 7.809, 11.354], [-9.752, 3.912, 11.354], [1.94, 3.912, 11.363], [1.941, 7.809, 11.352], [-7.774, 3.881, 13.402], [-7.775, 7.763, 13.407], [-3.874, 3.877, 13.401], [-3.882, 7.762, 13.408], [-7.776, 11.672, 13.406], [0.024, 3.87, 13.403], [0.016, 7.768, 13.409], [-5.858, 5.862, 13.322], [-5.856, 9.769, 13.311], [-1.96, 5.866, 13.322], [-5.86, 1.965, 13.302], [-9.755, 5.855, 13.319], [1.937, 5.872, 13.32], [-1.967, 1.957, 13.308], [-5.776, 5.784, 15.18], [-5.829, 9.69, 15.143], [-1.894, 5.786, 15.178], [-1.926, 9.69, 15.128], [-9.675, 5.788, 15.17], [1.98, 5.79, 15.166], [-1.9, 1.896, 15.142], [-7.834, 5.884, 15.241], [-7.806, 9.779, 15.221], [-3.925, 5.88, 15.252], [-3.914, 9.784, 15.206], [-0.049, 1.988, 15.215], [-0.019, 5.877, 15.244], [-3.937, 1.991, 15.206], [-5.872, 3.935, 15.264], [-5.865, 7.844, 15.254], [-1.978, 3.935, 15.259], [-1.972, 7.841, 15.259], [-9.768, 3.937, 15.277], [1.923, 3.942, 15.256], [1.919, 7.838, 15.274], [-3.699, 2.004, 18.206], [-1.789, 5.955, 18.328], [-6.321, 5.953, 18.297], [-10.838, 5.929, 18.241], [-4.401, 9.808, 18.236], [-8.948, 9.838, 18.299], [-1.496, 3.33, 19.85], [0.441, 7.256, 19.902], [-4.113, 7.25, 19.905], [-8.653, 7.242, 19.888], [-6.052, 3.33, 19.823], [-6.706, 11.15, 19.867], [-1.108, 0.698, 22.349], [0.841, 4.596, 22.349], [-3.706, 4.596, 22.349], [-8.252, 4.596, 22.349], [-1.757, 8.493, 22.349], [-6.304, 8.493, 22.349], [-3.489, 1.998, 23.962], [-1.541, 5.895, 23.962], [-6.087, 5.895, 23.962], [-10.634, 5.895, 23.962], [-4.139, 9.792, 23.962], [-8.685, 9.792, 23.962], [-1.324, 3.297, 26.36], [0.624, 7.194, 26.36], [-3.922, 7.194, 26.36], [-8.469, 7.194, 26.36], [-5.871, 3.297, 26.36], [-6.52, 11.091, 26.36], [-1.108, 0.698, 27.973], [0.841, 4.596, 27.973], [-3.706, 4.596, 27.973], [-8.252, 4.596, 27.973], [-1.757, 8.493, 27.973], [-6.304, 8.493, 27.973]]}, "run_times": ["search of a film's placings with PET-MAD (141 atoms): 149 s on 16 vCPUs (AMD EPYC).", "r²SCAN+rVV10 relaxation of a slab, 5 runs (36 to 141 atoms): 57 to 612 s each on 16 vCPUs (AMD EPYC, Intel Xeon).", "r²SCAN+rVV10 relaxation of a joined cell (141 atoms): 850 s on 16 vCPUs (AMD EPYC).", "r²SCAN+rVV10 relaxation of a bare slab, 2 runs (105 atoms): 227 to 582 s each on 16 vCPUs (AMD EPYC, Intel Xeon).", "r²SCAN+rVV10 relaxation of a bare film in the DFT code, 2 runs (36 atoms): 79 to 108 s each on 16 vCPUs (AMD EPYC, Intel Xeon).", "r²SCAN+rVV10 single point of a crystal (5 atoms): 5 s on 16 vCPUs (Intel Xeon).", "HSE06 single point of a crystal (5 atoms): 11 s on 16 vCPUs (Intel Xeon).", "r²SCAN+rVV10 single point of a joined cell (141 atoms): 112 s on 16 vCPUs (Intel Xeon)."]}